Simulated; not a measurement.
{"formula": "YIrIn4", "space_group": "Pmma", "property": "Bader charges", "method": {"name": "r²SCAN, with Bader's analysis of the density", "program": "our DFT code", "known_error": "In our tests on over 100 crystals, our DFT code's and VASP's mean charges of an element differed by 0.01 e in the median, and by about 0.3 e at most, in perchlorates, where our DFT code's match a calculation with all the electrons."}, "notes": ["Sites are numbered by element in the order of the structure's list, and are given only where an element's atoms differ by 0.05 e or more.", "A Bader charge is not an oxidation state: in a salt it's usually smaller, and in an alloy it also counts how the atoms share the space.", "Our own script averages the atoms' charges, and gives any maximum of the density on a bond between two like atoms of a non-metal or metalloid to those atoms.", "Electrons between the atoms, as in an electride, count as an atom's unless the density has a maximum there.", "The values leave out spin–orbit coupling."], "structure": {"cell": {"a": 8.537, "b": 4.331, "c": 7.34}, "sites": [["Y", "2e", 0.25, 0, 0.3962], ["Ir", "2e", 0.25, 0, 0.7928], ["In", "2a", 0, 0, 0], ["In", "2f", 0.25, 0.5, 0.0651], ["In", "4j", 0.0634, 0.5, 0.6816]], "relaxed_in": "r²SCAN", "starting_structure": "a calculated one from the Alexandria database"}, "values": {"mean_charges_e": {"Y": 1.61, "Ir": -1.5, "In": -0.03}, "charges_of_unlike_sites_e": {"In1": 0.26, "In2": -0.21, "In3": -0.08}, "mean_basin_volumes_Å3": {"Y": 18.2, "Ir": 24.3, "In": 23.3}}, "ground_state": {"method": "r²SCAN", "program": "our DFT code", "energy_above_hull_meV_per_atom": 72, "magnetic_order": "none"}, "run_times": {"this_property": ["Our DFT code, r²SCAN single point with Bader charges (12 atoms, 320 k-points): 77 s on 4 vCPUs (Intel Xeon)."]}}